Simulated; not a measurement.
{"property": "core-level binding energies and their shifts (XPS)", "surface": "bare C54-TiSi₂(001)", "species": "BCl3 (boron trichloride), adsorbed whole. 3 of its Cl are each bonded to 1 Ti of the surface; its B is bonded to 1 Si of the surface.", "structure_from": "r²SCAN+rVV10 in our DFT code relaxed it, after a search with a learned potential. It's the lowest structure found in which the adsorbate stays whole, and its reactions, which may lead lower, weren't searched for. In that functional it lies at -2.47 eV from the clean slab and the free adsorbate.", "series": ["Core levels after adsorption of chlorinating gases on bare C54-TiSi₂(001), changing the gas", "Core levels after adsorption of compounds of B on bare C54-TiSi₂(001), changing the ligands", "Core levels after adsorption of the compounds MCl3 on bare C54-TiSi₂(001), changing the central atom M", "Core levels after adsorption of BCl3 on bare silicides and aluminides, changing the compound"], "slab": "The slab was cut from the bulk crystal, with 4 atomic layers. The lowest 2 are held at the bulk's places. Here its cell has 32 Ti, 64 Si, B and 3 Cl in all, on 1.57 nm², which makes 0.64 of the added species per nm². This four-layer slab takes a slight (2×1) distortion, which is calculated and not a measured one. The clean face is metastable, as a rearranged form of a slab of 96 atoms lies about 1.1 eV lower in r²SCAN+rVV10.", "definition": "A binding energy is the energy that takes one electron out of that atom's core shell, with the other electrons relaxed and the nuclei held, as in the main line of an X-ray photoelectron spectrum (XPS). It counts from the Fermi level. For a shift from a gas, the clean face's work function is added. A shift is this line less the other, so that a positive one is a higher binding energy. Its initial-state part is the change in the depth of the shell's Kohn–Sham level without a hole, and its final-state part is the rest, which is negative where the hole is better screened. Satellites, multiplets and vibrations are left out.", "method": "Plane-wave PAW DFT in VASP 6.6.1, in r²SCAN, RPBE and PBEsol, all on that one structure, with a cutoff of 450 eV, real-space projectors, Gaussian smearing of 0.15 eV, a Γ-centred 3×3 mesh, and the Coulomb kernel cut off across the vacuum. The PAW files are Ti_sv, Si_GW, B and Cl_GW. Each energy is the difference of two self-consistent total energies, with and without the hole (ΔSCF). The hole is spherical and has no spin, and the rest of the core is frozen. The runs have no spin. The electron goes to the Fermi level. Our own classical correction, for a charge and its mirror image with the calculated dipole, takes out the repulsion of the hole's periodic images. Charges are Bader's, from critic2, and count the hole's own. They're only a rough guide to a shift, since a hole makes its atom's basin swell, and the border between two atoms of one element moves easily. So a species' gain of Bader electrons overstates what the hole draws from the slab, most of all where its atom is bonded to the surface. A bond here is a distance within about 0.4 Å of the sum of two covalent radii.", "scale": "The calculation gives only differences, so each functional is made to match one measured line of each element, which no shift depends on: B 1s at 199.98 eV in BCl3 gas (as given by Beach, 1985); Cl 2p3/2 at 207.39 eV in HCl gas (as given by Beach, 1985); Ti 2p3/2 at 453.8 eV from the Fermi level in titanium (as given by the X-Ray Data Booklet); Si 2p3/2 at 107.1 eV in SiH4 gas (our estimate from the 107.3 eV that Ozaki et al., 2016 give for Si 2p, which we take for the doublet's centre).", "known_errors": "Our lab check was on faces of metals, clean and with atoms or small molecules. r²SCAN missed 19 measured shifts of the substrate's own top atoms by 0.07 eV on average, or 20% of their mean size (RPBE by 0.06 eV and PBEsol by 0.06 eV), and by 0.1 at most, and had the right sign in 15 of the 15 of 0.2 eV or more. It missed 34 binding energies by 0.20 eV on average, or 0.05% (RPBE by 0.26 eV and PBEsol by 0.27 eV), and by 0.7 at most. In a change of those from one species or surface to another it missed by 0.29 eV, or 23% of the changes' mean size. That met our own marks. It had no case like this one, with such a species on this sort of substrate, so these values' errors may be larger. The scale of Ti is set in a metallic crystal, and carries over to other materials less well. On such scales r²SCAN's binding energies of gases were off from measurements by -0.1 to +0.1 eV for Sn, -1.2 to -0.3 eV for Ti, -1.1 to -0.3 eV for Cr, +0.3 to +0.4 eV for Fe and +0.2 to +0.9 eV for Co (at most 0.3%), and no other element was tested. A distance between such a line and another element's has that error too, and shifts between like compounds should be surer. On the molecules by which we chose the PAW files, r²SCAN's shifts differed on average from those of all-electron PySCF, whose whole core relaxes, by 0.10 eV for B (3%; 5 molecules; 0.12 eV in the final-state part alone), 0.09 eV for Cl (3%; 7 molecules; 0.03 eV in the final-state part alone), 0.09 eV for Ti (3%; 3 molecules; 0.10 eV in the final-state part alone) and 0.18 eV for Si (7%; 6 molecules; 0.11 eV in the final-state part alone). In tests on Al, Cu or Ru, a line moved by 0.02 eV on average and 0.07 at most with the holes twice as far apart, at the same coverage (6 holes, in PBEsol); by 0.01 eV on average and 0.02 at most with a finer k-mesh (6 holes, in PBEsol); by 0.04 eV on average and 0.14 at most with a cutoff of 600 eV and exact projectors (6 holes, in r²SCAN). At the top of a tall species the holes' distance moved one by 0.11 eV. No thicker slab of a metal was tested. No shift of a surface species from a free molecule was checked against measurements, and such a one also has the error of the face's vacuum level. The lines are for this coverage, and include the field of the species in the other cells. In three PBEsol tests outside metals, a quarter of the coverage moved a line by 0.14 to 0.37 eV, or 14 to 27% of the species' change to the vacuum level. A line also depends on its structure: bonds 0.02 Å shorter moved one molecule's Hf 4f by 0.22 eV.", "substrate": {"about": "Its own lines are of a hole in a supercell of 108 atoms of the bulk crystal, at the slab's calculated lattice. The scales' crystals have lattices of their own, so even a pure metal's line can differ a little from the one that sets its scale.", "binding_energy_eV": {"Ti 2p3/2": {"r²SCAN": 453.35, "RPBE": 453.39, "PBEsol": 453.36}, "Si 2p3/2": {"r²SCAN": 98.97, "RPBE": 99.08, "PBEsol": 99.16}}, "clean_face's_work_function_eV": {"r²SCAN": 3.76, "RPBE": 3.66, "PBEsol": 3.84}, "work_function_with_the_species_in_r²SCAN_eV": 4.05}, "lines": [{"line": "B 1s", "atom": "B1", "which_is": "B in BCl3, bonded to 3 Cl, and to Si of the surface", "atoms_like_it_with_itself": 1, "bond_lengths_ang": {"Cl": [1.9, 1.9, 1.91], "surface Si": [2.01]}, "height_over_the_clean_face's_outermost_heavy_atom_ang": 1.9, "binding_energy_eV": {"r²SCAN": 191.53, "RPBE": 191.76, "PBEsol": 191.73}, "shifts": [{"from": "free BCl3's B bonded to 3 Cl", "eV": {"r²SCAN": -4.69, "RPBE": -4.56, "PBEsol": -4.41}, "initial-state_part_in_r²SCAN_eV": -1.66, "final-state_part_in_r²SCAN_eV": -3.03}], "in_r²SCAN": {"bader_charge_without_and_with_the_hole_e": [0.84, -0.14], "species'_gain_of_bader_electrons_with_the_hole": 0.73, "correction_for_the_hole's_images_already_included_eV": -0.01}}, {"line": "Cl 2p3/2", "atom": "Cl2", "which_is": "Cl in BCl3, bonded to B, and to Ti of the surface", "atoms_like_it_with_itself": 3, "bond_lengths_ang": {"B": [1.91], "surface Ti": [2.62]}, "height_over_the_clean_face's_outermost_heavy_atom_ang": 2.5, "binding_energy_eV": {"r²SCAN": 199.98, "RPBE": 199.94, "PBEsol": 199.98}, "shifts": [{"from": "free BCl3's Cl bonded to B", "eV": {"r²SCAN": -3.13, "RPBE": -3.18, "PBEsol": -3.04}, "initial-state_part_in_r²SCAN_eV": -0.4, "final-state_part_in_r²SCAN_eV": -2.73}], "in_r²SCAN": {"bader_charge_without_and_with_the_hole_e": [-0.7, -0.07], "species'_gain_of_bader_electrons_with_the_hole": 0.48, "range_of_the_like_atoms'_initial-state_shifts_from_this_one_eV": [-0.19, 0.0], "correction_for_the_hole's_images_already_included_eV": -0.02}}, {"line": "Ti 2p3/2", "atom": "Ti3", "which_is": "surface Ti bonded to 8 Si, and to Cl of the species", "atoms_like_it_with_itself": 3, "bond_lengths_ang": {"Si": "2.60 to 2.90", "species Cl": [2.61]}, "height_over_the_clean_face's_outermost_heavy_atom_ang": 0.1, "binding_energy_eV": {"r²SCAN": 454.02, "RPBE": 454.0, "PBEsol": 453.97}, "shifts": [{"from": "the substrate's own line", "eV": {"r²SCAN": 0.67, "RPBE": 0.61, "PBEsol": 0.61}, "initial-state_part_in_r²SCAN_eV": 1.03, "final-state_part_in_r²SCAN_eV": -0.36}], "in_r²SCAN": {"bader_charge_without_and_with_the_hole_e": [1.3, 0.9], "correction_for_the_hole's_images_already_included_eV": 0.0}}, {"line": "Si 2p3/2", "atom": "Si4", "which_is": "surface Si bonded to 2 Si and 4 Ti, and to B of the species", "atoms_like_it_with_itself": 1, "bond_lengths_ang": {"Si": [2.47, 2.58], "Ti": [2.56, 2.65, 2.79, 2.82], "species B": [2.01]}, "height_over_the_clean_face's_outermost_heavy_atom_ang": -0.1, "binding_energy_eV": {"r²SCAN": 98.92, "RPBE": 99.03, "PBEsol": 99.11}, "shifts": [{"from": "the substrate's own line", "eV": {"r²SCAN": -0.05, "RPBE": -0.05, "PBEsol": -0.05}, "initial-state_part_in_r²SCAN_eV": -0.1, "final-state_part_in_r²SCAN_eV": 0.05}], "in_r²SCAN": {"bader_charge_without_and_with_the_hole_e": [0.05, -0.93], "correction_for_the_hole's_images_already_included_eV": 0.0}}], "agreement_of_the_functionals": {"shifts_whose_sign_they_agree_on": 3, "shifts_whose_sign_they_disagree_on": 0, "other_shifts_within_0.1_eV_of_zero_in_one_or_more": 1, "their_mean_span": "0.12 eV, or 6% of the shifts' mean size"}, "clean_face's_top_atoms'_binding_energies_in_r²SCAN_eV": ["Si bonded to 2 Si and 4 Ti, 0.1 Å deep: 99.04", "Ti bonded to 8 Si, 0.1 Å deep: 453.74", "Ti bonded to 10 Si, 2.2 Å deep: 453.35", "Ti bonded to 10 Si, 2.1 Å deep: 453.68", "Si bonded to 2 Si and 5 Ti, 2.2 Å deep: 99.11"], "structure": {"about": "In Å, with z along the outward normal. The atoms with lines are numbered, and the rest of the species and the slab's nearest atoms follow.", "cell_ang": [[12.547, 0.0, 0.0], [-1.763, 12.492, 0.0], [0.0, 0.0, 20.0]], "atoms": ["B1 0.00 0.00 0.00", "Cl2 -1.12 -1.44 0.57", "Ti3 2.64 -0.39 -1.89", "Si4 -0.09 0.21 -1.99", "Cl -0.63 1.65 0.69", "Cl 1.78 -0.33 0.58", "Si -0.46 1.43 -4.11", "Ti 0.41 -1.21 -4.06", "Si -2.65 0.47 -2.06", "Si 2.17 0.90 -4.10", "Si 3.48 -2.85 -2.02", "Ti -1.81 -2.02 -1.89", "Si 3.11 -1.70 -4.12", "Ti -0.97 2.70 -1.88", "Si 4.47 1.57 -1.96", "Si 1.75 2.21 -2.02", "Si 5.35 -0.86 -1.96", "Si 0.93 -2.73 -2.08", "Si -2.30 -0.73 -4.13", "Ti 4.91 0.35 -4.16"]}, "run_times": ["the ground state of a slab in VASP, in PBEsol and then RPBE and then r²SCAN (100 atoms): 3,362 s on 16 vCPUs (AMD EPYC).", "a core hole of a slab in VASP, in PBEsol and then RPBE and then r²SCAN, 4 runs (100 atoms): 2,551 to 4,357 s each on 16 vCPUs (AMD EPYC)."]}